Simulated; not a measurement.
{"formula": "La3Mg2SbO9", "space_group": "P2_1/c", "property": "relaxed structure and formation energy", "method": {"name": "r²SCAN", "program": "dft", "known_error": "On oxides and halides in our tests, it missed measured formation enthalpies by 0.07 eV per atom and volumes by 1% on average. Its competing phases and elements may have used any of our builds. Put on one zero, their energies agreed within 0.13 meV per atom in nine of ten, but about one magnetic run in fifty ended in another state."}, "notes": ["A learned potential took the relaxation's first steps, and DFT finished it. No distortion of lower symmetry was looked for, except any that an order of spins or orbitals brings, so the crystal may be unstable against one.", "The values with spin–orbit coupling rest on a further run, with no atom moved. All the others leave it out.", "The hull is built from a list of measured and predicted phases of these elements, in the same method. Most of those were relaxed by a learned potential and then loosely by DFT, which in a few left the potential's cell as it was.", "A label such as La1 counts that element's sites, in the structure's order.", "Our list of phases has no other structure of this formula, so none was compared.", "The gap in r²SCAN is typically 20 to 30% too narrow, by our tests."], "values": {"formation_energy_eV_per_atom": -3.11, "energy_above_hull_meV_per_atom": 0, "cohesive_energy_eV_per_atom": 6.0, "band_gap_eV": 4.4, "gap_is_direct": true, "least_direct_gap_eV": 4.4, "density_g_per_cm3": 6.38, "volume_Å3_per_atom": 12.69, "magnetic_order": "none", "formation_energy_with_spin_orbit_eV_per_atom": -3.108, "band_gap_with_spin_orbit_eV": 4.4, "least_direct_gap_with_spin_orbit_eV": 4.4, "dimensions_of_bonding": 3, "is_polar": false, "nearest_neighbours_Å": {"Sb–O": 1.98, "Mg–O": 2.01, "La–O": 2.31}, "neighbours": {"La1 and La3": "9 O at 2.31 to 3.14 Å [1 more O at 3.24 to 3.25 Å]", "La2": "8 O at 2.37 to 3.03 Å [3 more O at 3.28 to 3.34 Å]", "Mg1, Mg2 and Mg3": "6 O at 2.01 to 2.14 Å [MgO₆ octahedron, angles 87 to 93°]", "Sb": "6 O (2 at 1.98 and 4 at 1.99 Å) [SbO₆ octahedron]", "O1 and O3": "2 Mg at 2.03 to 2.10 Å (155 to 156° apart) and 3 La at 2.33 to 2.67 Å", "O2 and O9": "1 Sb at 1.98 to 1.99 Å, 1 Mg at 2.14 Å and 3 La (2 at 2.45 to 2.62 and 1 at 3.03 to 3.14 Å)", "O4": "1 Sb at 1.99 Å, 1 Mg at 2.10 Å and 3 La (1 at 2.47, 1 at 2.79 and 1 at 2.86 Å)", "O5 and O7": "1 Sb at 1.98 to 1.99 Å, 1 Mg at 2.07 to 2.12 Å and 3 La at 2.48 to 3.00 Å", "O6": "2 Mg at 2.01 and 2.07 Å (156° apart) and 2 La at 2.31 and 2.47 Å", "O8": "1 Sb at 1.99 Å, 1 Mg at 2.12 Å and 2 La at 2.49 and 2.62 Å"}, "shortest_distances_of_other_pairs_Å": {"La–Mg": 3.17, "La–Sb": 3.36, "La–La": 3.7, "Mg–Sb": 3.91, "Mg–Mg": 3.99}, "lowest_mixture_of_other_formulas": [{"formula": "La3SbO7", "space_group": "Cmcm", "share_of_atoms": 0.733, "formation_energy_eV_per_atom": -3.158, "structure_is_from": "the Materials Project"}, {"formula": "MgO", "space_group": "Fm-3m", "share_of_atoms": 0.267, "formation_energy_eV_per_atom": -2.973, "structure_is_from": "the Materials Project"}], "energy_above_that_mixture_meV_per_atom": -2}, "structure": {"cell": {"a": 7.983, "b": 5.673, "c": 18.61, "beta": 115.38}, "sites": [["La", "4e", 0.0823, 0.0304, 0.8413], ["La", "4e", 0.234, 0.545, 0.0046], ["La", "4e", 0.3902, 0.0401, 0.1553], ["Mg", "2a", 0, 0, 0], ["Mg", "2b", 0.5, 0, 0], ["Mg", "4e", 0.1706, 0.5059, 0.1701], ["Sb", "4e", 0.3334, -0.0004, 0.3325], ["O", "4e", 0.1123, 0.2049, 0.5728], ["O", "4e", 0.1204, 0.019, 0.361], ["O", "4e", 0.1329, 0.7068, 0.5995], ["O", "4e", 0.1958, 0.2042, 0.239], ["O", "4e", 0.2181, 0.7169, 0.2675], ["O", "4e", 0.2307, 0.5291, 0.4769], ["O", "4e", 0.4438, 0.2191, 0.9], ["O", "4e", 0.4568, 0.0168, 0.698], ["O", "4e", 0.4773, 0.704, 0.9254]], "relaxed_in": "r²SCAN", "before_relaxation": {"source": "a guess, made by putting other elements into another crystal's structure, and relaxing or resizing it with learned potentials", "space_group": "P2_1/c", "cell": {"a": 7.965, "b": 5.669, "c": 18.568, "beta": 115.4}, "sites": [["La", "4e", 0.0817, 0.0282, 0.8417], ["La", "4e", 0.234, 0.5433, 0.0054], ["La", "4e", 0.3908, 0.0385, 0.155], ["Mg", "2a", 0, 0, 0], ["Mg", "2b", 0.5, 0, 0], ["Mg", "4e", 0.1698, 0.5058, 0.17], ["Sb", "4e", 0.3326, 0.0004, 0.3325], ["O", "4e", 0.1122, 0.2082, 0.5731], ["O", "4e", 0.1191, 0.0191, 0.3611], ["O", "4e", 0.1318, 0.7077, 0.5991], ["O", "4e", 0.1963, 0.2064, 0.2387], ["O", "4e", 0.216, 0.7183, 0.2666], ["O", "4e", 0.2313, 0.5323, 0.4781], ["O", "4e", 0.4418, 0.2182, 0.9005], ["O", "4e", 0.4552, 0.0145, 0.6971], ["O", "4e", 0.4771, 0.7064, 0.9254]]}}, "notes_on_the_results": {"notes": ["Through its 9 O, La1 shares faces with 1 Mg and 1 Sb, edges with 5 La, 4 Mg and 2 Sb, and corners with 8 La. Through its 8 O, La2 shares faces with 1 La and 2 Mg, edges with 4 La, 2 Mg and 2 Sb, and corners with 5 La and 2 Mg. Through its 9 O, La3 shares faces with 1 La, 3 Mg and 1 Sb, edges with 3 La, 1 Mg and 1 Sb, and corners with 7 La, 1 Mg and 1 Sb. Through its 6 O, Mg1 shares faces with 4 La, edges with 2 La, and corners with 2 La and 6 Mg (Mg–O–Mg 155 to 156°). Through its 6 O, Mg2 shares faces with 4 La, edges with 2 La, and corners with 2 La, 2 Mg (Mg–O–Mg 156°) and 4 Sb. Through its 6 O, Mg3 shares faces with 2 La, edges with 5 La, and corners with 1 La, 2 Mg (Mg–O–Mg 155 to 156°) and 4 Sb. Through its 6 O, Sb shares faces with 2 La, edges with 5 La, and corners with 1 La and 6 Mg.", "The formation energy is relative to double hcp La, hcp Mg, rhombohedral Sb and O₂ molecules.", "The relaxed crystal is itself among the listed phases, one built by analogy with a form of La₃Mg₂TaO₉.", "No moments survive from a start with parallel spins.", "The band gap is direct, at Γ."]}, "run_times": {"relaxation_and_ground_state": ["The learned potential PET-MAD, first guess at the structure, which DFT may not use (60 atoms): 11 s on 4 vCPUs (Intel Xeon).", "r²SCAN single point, 2 runs (60 atoms): 12 s (12 k-points, spin-polarised) and 27 s (60 k-points) on 16 vCPUs.", "r²SCAN single point (60 atoms, 8 k-points): 14 s on 4 vCPUs (Intel Xeon).", "r²SCAN relaxation (60 atoms, 12 k-points, 6 steps): 21 s on 16 vCPUs (Intel Xeon).", "r²SCAN single point with band energies, 2 runs (60 atoms, 12 k-points): 12 s (bands at 5 k-points) and 77 s (bands at 41 k-points) on 16 vCPUs (Intel Xeon).", "r²SCAN+SOC single point with band energies (60 atoms, 8 k-points, bands at 11 k-points): 76 s on 16 vCPUs (Intel Xeon).", "Together these used 62 vCPU-minutes."]}}